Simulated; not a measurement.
{"formula": "Sc8CN3S4", "space_group": "R-3m", "property": "optical response and colour of a metal", "method": {"name": "r²SCAN", "program": "dft", "known_error": "In our tests on 21 metals, its reflectance near 633 nm missed the measured one by 4 percentage points in the median, but by 19 to 28 in copper, TiN and AuAl₂, and in an earlier test by 38 in VN."}, "notes": ["The spectrum is that of independent particles, without local fields or spin–orbit coupling. The free electrons' damping isn't calculated, but taken as 0.1 eV. The transitions between bands are smeared by 0.1 eV, and their lifetimes, which would smooth peaks and dips, are left out.", "A reflectance is a flat surface's at normal incidence, and the colour is that of its mirror reflection in daylight. They and ε are means over polarisations. The film is free-standing and has that mean ε, and the sunlight is AM1.5G. The sphere is far smaller than the wavelength, and a value for a range is a mean over photon energy. The dip is the lowest clear local minimum from 390 to 750 nm, and its place is only rough.", "The lowest plasmon is taken as the first energy at which ε₁ rises through zero with an ε₂ under 2, or under 5 if that zero is sharp. The strongest peak of energy loss can lie far higher. Over 8 eV ε₁ often grazes zero, so the plasmon can be many eV wide, and another zero could have counted. Its energy hasn't been tested against measurement."], "structure": {"cell": {"a": 6.784, "c": 17.491}, "sites": [["Sc", "6c", 0, 0, 0.2653], ["Sc", "18h", 0.1663, 0.8337, 0.0687], ["C", "3a", 0, 0, 0], ["N", "9e", 0.5, 0, 0], ["S", "3b", 0, 0, 0.5], ["S", "9d", 0.5, 0, 0.5]], "relaxed_in": "r²SCAN", "starting_structure": "a calculated one from the Alexandria database"}, "values": {"unscreened_plasma_energy_of_free_electrons_eV": 4.21, "least_unscreened_plasma_energy_over_polarisations_eV": 3.33, "polarisation_of_plasmon_and_onset": "across c", "lowest_plasmon_eV": 19.64, "interband_onset_eV": null, "reflectance_percent": {"450 nm": 27, "550 nm": 22, "633 nm": 17, "650 nm": 17}, "permittivity_at_633_nm": {"ε1": 3.8, "ε2": 3.3}, "dip_in_reflectance": {"wavelength_nm": 630, "reflectance_percent": 17}, "interband_ε2": {"0.5 eV": 1.0, "0.75 eV": 0.49, "1 eV": 1.4, "1.25 eV": 1.7, "1.5 eV": 1.8, "2 eV": 3.0, "3 eV": 4.8, "5 eV": 7.9}, "colour_CIELAB": {"L*": 54, "a*": -8, "b*": -8, "C*": 12}, "sunlight_absorbed_by_an_opaque_piece_percent": 61, "daylight_through_a_10_nm_film_percent": 66, "width_of_hyperbolic_range_eV": 0.34, "absorption_of_a_small_sphere_in_water_um2_per_um3": {"400 to 700 nm": 11, "700 to 1350 nm": 18}, "mean_interband_ε2_from_800_to_2500_nm": 1.2}, "ground_state": {"method": "r²SCAN", "program": "dft", "energy_above_hull_meV_per_atom": 36, "magnetic_order": "none"}, "notes_on_the_results": {"notes": ["The free electrons' plasma energy is 4.21 eV (4.6 across c and 3.3 along c). The plasmon is given for light polarised across c, where the crystal conducts best. That polarisation's ε₁ first rises through zero at 1.58 eV, but with an ε₂ of 2.6 that is too damped to count as a plasmon. With such a loss a zero counts only if its width is under a fifth of its energy, and this one's width is 0.48 eV. The lowest zero that is sharp, or has little loss, is the plasmon at 19.64 eV. By axis, the lowest plasmons are: none under 8 eV (a zero at 1.58 eV is too damped) across c and 1.00 eV along c.", "Up to 8 eV, the mean ε₂ of the transitions between bands has local peaks of 5.0 at 1.7 eV, 6.1 at 2.6 eV and 8.7 at 5.9 eV. For light polarised across c, the ε₂ of the transitions between bands is already over 1 at 0.3 eV, the lowest energy that is looked at, so no onset is given. But it falls under 1 higher up. Counting only energies below 5 eV, it stays there longest from 0.54 eV, and that stretch ends at 0.85 eV. A clear window, in which it stays under 1 just above the plasmon, is looked for only where the plasmon lies under 5 eV.", "At 633 nm, by axis, ε is 2.8 + 1.9i across c and 5.9 + 6.3i along c. Depending on the polarisation, it reflects 11% across c and 28% along c, a contrast of 18 points by the unrounded values.", "Between 0.5 and 5 eV, a small sphere of it in water absorbs with its most prominent peak at 1.38 eV, where its cross-section for each volume is 35 μm² per μm³ and ε is −3.1 + 2.8i for the polarisation that absorbs most. The sphere's plasmon needs ε₁ near −3.5 and a small ε₂.", "From 1.06 eV to 1.40 eV the crystal is hyperbolic: ε₁ is negative for one polarisation and positive for another, and in both larger in size than ε₂. The loss matters least at 1.12 eV, where ε is −8.3 + 3.8i across c and 2.7 + 1.2i along c. Its lower end is set by the positive ε₁, and just beyond it ε is 1.2 + 1.4i along c. Its upper end is set by the negative ε₁, and just beyond it ε is −2.6 + 2.7i across c."]}, "run_times": {"this_property": ["r²SCAN single point with independent-particle optics (16 atoms, 320 k-points, 179 bands, k·p interpolation between the k-points): 2.1 min on 4 vCPUs (AMD EPYC)."]}}